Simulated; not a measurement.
{"formula": "(NO2)BiF6", "space_group": "Cmmm", "property": "spin–orbit splittings at the band edges", "method": {"name": "r²SCAN with spin–orbit coupling", "program": "dft", "known_error": "In our tests on 11 semiconductors with no atom heavier than tellurium, r²SCAN's split-off energies were typically 5% under the measured ones (in Carrier and Wei, arXiv:cond-mat/0403409), while its gaps are usually too narrow, and its spin splittings have had only one test against measurement (Sakano et al., arXiv:1205.3005)."}, "notes": ["The bands, and so the gap, were made self-consistent with spin–orbit coupling, with no atom moved.", "The crystal has an inversion, which with time reversal keeps every level twofold, so no band's spins are split.", "Coordinates of k are in the reciprocal axes of the conventional cell.", "The remaining notes are on the crystal's structure and ground state.", "In a crystal of molecules, the gap in r²SCAN+rVV10 was typically 35 to 45% narrower than by G₀W₀ in our tests."], "values": {"r²SCAN_gap_without_the_coupling_eV": 3.62, "r²SCAN_gap_with_the_coupling_eV": 3.65, "valence_top_at": "zone-boundary point k = (0.5, 0.5, 0)", "conduction_bottom_at": "Γ", "valence_spin_splitting_meV": 0, "valence_spin_splitting_coefficient_α_eV_Å": 0, "conduction_spin_splitting_meV": 0, "conduction_spin_splitting_coefficient_α_eV_Å": 0}, "structure": {"cell": {"a": 6.905, "b": 6.881, "c": 5.709}, "sites": [["Bi", "2a", 0, 0, 0], ["N", "2c", 0.5, 0, 0.5], ["O", "4j", 0, 0.338, 0.5], ["F", "4i", 0, 0.2892, 0], ["F", "8o", 0.1992, 0, 0.2559]], "relaxed_in": "r²SCAN+rVV10", "starting_structure": "a calculated one, made by putting other elements into a structure from the Materials Project or the Crystallography Open Database and relaxing it with the learned potential PET-OMat"}, "ground_state": {"method": "r²SCAN+rVV10", "program": "dft", "energy_above_hull_meV_per_atom": 0, "magnetic_order": "none"}, "notes_on_the_results": {"notes": ["Without the coupling, neither edge is a threefold level that lies clear of the other bands, so no split-off energy is given."]}, "run_times": {"this_property": ["r²SCAN single point, 2 runs (10 atoms): 11 s (64 k-points) and 12 s (288 k-points) on 4 vCPUs (Intel Xeon).", "r²SCAN single point with band energies, 2 runs (10 atoms, 64 k-points): 12 s (bands at 9 k-points) and 22 s (bands at 91 k-points) on 4 vCPUs (Intel Xeon).", "r²SCAN+SOC single point with band energies (10 atoms, 64 k-points, with a search for the band edges over many further k-points): 9 s on 16 vCPUs (Intel Xeon).", "Together these used 6.2 vCPU-minutes."]}}